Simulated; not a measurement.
{"step": "cyclo[C(CC)CCH(O)CHCHCH]* → cyclo[C(CC)CCH(O)CCHCH]* + H*", "face": "Mo(111)", "about": "Part of a network of reactions for the thermal atomic layer deposition of Mo on itself. The slab was cut from the crystal at rev-vdW-DF2's lattice (a = 3.149 Å), and is 9.7 Å thick, with its lowest 50% of atoms held. In rev-vdW-DF2 its surface energy is 8% above that of the lowest face that was tried, (110). In rev-vdW-DF2's tests of this slab with Cl, CO and an adatom, a finer k-mesh than the energies' moved an energy of adsorption by up to 0.03 eV (1.5%), a wider cell (where the site was the same) by 0.010 eV (0.6%), and more held layers by 0.06 eV (3.7%), where the percentages are of those energies' mean size.", "method": "Plane-wave PAW DFT in our DFT code. rev-vdW-DF2 made the structures and vibrations, from starts that learned potentials proposed, and r²SCAN+rVV10, optB88-vdW and RPBE are single points on those structures. optB88-vdW is close kin to rev-vdW-DF2, so their agreement shows little, and RPBE has no dispersion, so it binds large fragments too weakly. A star marks what is adsorbed. Each fragment is alone in its cell on a clean face, where a film that grows is crowded and rough. Energies are electronic, with no zero-point energy unless they say so. The slab is Mo84, with its lowest 42 atoms held, in a cell of 1.20 nm² by 27.5 Å, with a dipole correction. Its k-mesh is 2×2 shifted for structures and 3×3 shifted for energies, which are extrapolated from a Gaussian smearing of 0.2 eV. Each energy had a search for lower electronic states. rev-vdW-DF2's also tested for a magnet, and the other methods have spin only where it found one. Wavenumbers are with the slab held still, so by the reduced mass the stretch of a bond to one of its atoms is too low, by up to about half where that atom is much the lighter. Reactants and products are each at their lowest found, and apart, from runs that aren't among those timed here. Atoms count as bonded within 1.22 times the sum of their covalent radii plus 0.1 Å, and hollows of different stacking aren't told apart.", "search": "The learned potential PET-MAD began 18 scans and 40 guesses with the bonds half made, and refined the lowest, which it also tried at 24 other places. Another learned potential climbed from 32 copies of the lowest tops. DFT tried 2 of the lowest paths, and a lower one may exist. Moves between sites and conformers are taken to be faster than the step. One calculator jumped between all these structures, which is the likely cause of any warning on its trajectory's energy.", "known_errors": ["Against 15 barriers of small molecules on Ru, Rh, Ir and NiAl, derived from measurements (three are those of functionals that match molecular beams, one of them RPBE), the mean absolute error was 0.41 eV (46% of the mean size) in rev-vdW-DF2, 0.50 (55%) in r²SCAN+rVV10, 0.35 (39%) in optB88-vdW and 0.16 (18%) in RPBE. On average rev-vdW-DF2 put the 7 from the gas 0.56 eV (77%) too low, the 5 splittings on the surface 0.29 eV (31%) too low and the 3 recombinations 0.28 eV (22%) too high. In rev-vdW-DF2, 29 differences between them of over 0.2 eV (0.87 on average) were 58% off, and 86% had the right sign. So rev-vdW-DF2 missed our pass mark (0.2 eV and 25%, with differences under 50% off and 85% right in sign). RPBE met it. Trends between faces are barely tested. No measured case had a halogen, a precursor or a large ligand, or was on Mo or a silicide.", "A random 162 steps were searched again on PET-MAD alone, about three times as hard and from another seed. In rev-vdW-DF2 its top was over 0.1 eV lower (about 14% of a typical barrier) in 24, and that much higher in 11. Only 10 of the lower ones were converged saddles that lead to the products, and those were at most 0.5 eV lower.", "As a test of the program alone, VASP made r²SCAN+rVV10 single points on the same structures for 1099 steps of smaller fragments without spin. Its barriers differed from our DFT code's by a mean 0.004 eV (0.6% of their mean size), and by at most 0.03."], "outcome": "The top is a saddle that was converged on DFT's forces, with a negative curvature along its mode. DFT relaxations from its two sides gave the structures before and after it. Those could stop at 0.05 eV/Å, so either may be a shelf and no true minimum.", "top_above_the_reactants_eV": {"rev-vdW-DF2": 1.39, "r²SCAN+rVV10": 1.38, "optB88-vdW": 1.51, "RPBE": 1.63, "range": "0.25 eV, 17% of their mean size (0.13 eV without RPBE)"}, "reaction_energy_eV": {"rev-vdW-DF2": 0.37, "r²SCAN+rVV10": 0.22, "optB88-vdW": 0.47, "RPBE": 0.58, "range": "0.36 eV, 88% of their mean size (0.25 eV without RPBE)", "signs": "agree"}, "rates": {"about": "By transition-state theory, at kT/h over the highest in free energy of the top and the two sides, with no tunnelling, diffusion or count of equivalent paths. Where two fragments meet, a constant is per site, and is to be multiplied by both coverages. The adsorbate's atoms vibrate harmonically on a rigid slab, with imaginary modes and those under 50 cm⁻¹ raised to that, which understates the entropy of what is loosely bound.", "°C": [200, 300, 400], "forward": {"rev-vdW-DF2_zero_point_change_to_the_top_eV": -0.23, "rev-vdW-DF2_prefactor_over_the_top_at_300_°C_per_s": "1.3e+13", "log10_rate_constant_per_s": {"rev-vdW-DF2": [0.7, 2.9, 4.5], "r²SCAN+rVV10": [0.7, 3.0, 4.6], "optB88-vdW": [-0.6, 1.9, 3.6], "RPBE": [-1.9, 0.8, 2.7], "range": [2.6, 2.2, 1.9], "range_without_RPBE": [1.3, 1.1, 1.0]}}, "backward": {"rev-vdW-DF2_zero_point_change_to_the_top_eV": -0.02, "rev-vdW-DF2_prefactor_over_the_top_at_300_°C_per_s": "6.1e+12", "log10_rate_constant_per_s": {"rev-vdW-DF2": [2.1, 4.0, 5.3], "r²SCAN+rVV10": [0.6, 2.7, 4.3], "optB88-vdW": [1.8, 3.8, 5.1], "RPBE": [1.7, 3.7, 5.1], "range": [1.5, 1.3, 1.0], "range_without_RPBE": [1.5, 1.3, 1.0]}}}, "in_rev-vdW-DF2": {"apart": {"cyclo[C(CC)CCH(O)CHCHCH]*": "C to 4 Mo (×2); C to 1 Mo (×4); C to 2 Mo; O to 1 Mo", "cyclo[C(CC)CCH(O)CCHCH]*": "C to 4 Mo (×2); C to 1 Mo (×3); C to 3 Mo (×2); O to 2 Mo", "H*": "H to 2 Mo"}, "along_the_path": {"before": {"eV_against_the_top_on_the_structures_mesh": -0.85, "parting_C8–H9_Å": 1.1, "bonded": "C to 4 Mo; C to 3 Mo (×2); C to 2 Mo; O to 2 Mo; C to 1 Mo (×3)"}, "top": {"eV_against_the_top_on_the_structures_mesh": 0.0, "parting_C8–H9_Å": 1.58, "bonded": "C to 4 Mo (×2); C to 1 Mo (×3); C to 3 Mo; O to 2 Mo; C to 2 Mo; H to 1 Mo"}, "after": {"eV_against_the_top_on_the_structures_mesh": -0.77, "parting_C8–H9_Å": 2.54, "bonded": "C to 4 Mo (×2); C to 1 Mo (×3); C to 3 Mo (×2); O to 2 Mo; H to 2 Mo"}}, "at_the_top": {"bonds_to_the_slab_Å": {"C1–Mo(s)": [2.2, 2.23, 2.24, 2.29], "C2–Mo(s)": [2.16, 2.35, 2.52, 2.63], "C3–Mo(s)": [2.21], "C4–Mo(s)": [2.22, 2.35, 2.57], "O7–Mo(s)": [2.15, 2.33], "C8–Mo(s)": [2.23, 2.3], "H9–Mo(s)": [1.86], "C10–Mo(s)": [2.29], "C12–Mo(s)": [2.33]}, "own_bonds_Å": {"C1–C2": 1.42, "C2–C3": 1.49, "C3–C4": 1.47, "C4–C5": 1.54, "C5–O7": 1.45, "C5–C8": 1.54, "C8–C10": 1.45, "C3–C12": 1.45, "C10–C12": 1.42}, "bader_charge_e": -3.26, "bader_charges_e": {"C1": -0.83, "C2": -0.51, "C3": -0.1, "C4": -0.52, "C5": 0.49, "O7": -1.11, "C8": -0.4, "C10": -0.12, "C12": -0.12}, "work_function_eV": {"clean": 4.27, "with_it": 4.12}, "d_band_centre_of_the_bonded_atoms_when_clean_eV": -0.16, "largest_move_of_a_slab_atom_Å": 0.24, "wavenumbers_cm-1": "1182i 136 185 218 276 284 319 337 370 393 409 447 464 496 526 556 618 652 675 745 761 830 844 918 928 941 1034 1054 1162 1184 1211 1238 1259 1337 1342 1470 2888 3060 3094", "structure_Å": "C1 0.00 0.00 0.60; C2 -1.38 -0.23 0.87; C3 -2.26 -1.12 1.69; C4 -3.64 -1.13 1.19; C5 -4.58 -2.21 1.76; H6 -4.71 -2.10 2.85; O7 -5.92 -2.22 1.21; C8 -3.75 -3.45 1.40; H9 -4.00 -5.00 1.19; C10 -2.48 -3.52 2.11; H11 -2.03 -4.48 2.35; C12 -1.74 -2.32 2.32; H13 -0.74 -2.35 2.75; Mo(s) -0.54 -0.67 -1.47; Mo(s) 1.22 1.38 -0.65; Mo(s) 1.85 -1.08 0.09; Mo(s) -1.35 1.76 0.03; Mo(s) -3.11 -0.14 -0.72; Mo(s) -2.20 -2.59 0.05; Mo(s) -5.48 0.27 0.07; Mo(s) -7.19 -1.61 -0.64; Mo(s) -6.38 -3.98 0.07; Mo(s) -3.85 -4.57 -0.61"}}, "run_times": ["a search for a fragment's poses with the learned potential PET-MAD (97 atoms): 779 s on 16 vCPUs (AMD EPYC).", "a search for a step's saddles with the learned potential PET-MAD (97 atoms): 736 s on 16 vCPUs (AMD EPYC).", "rev-vdW-DF2 search for a saddle and its ends in our DFT code, with the learned potential PET-MAD choosing the steps (97 atoms): 848 s on 16 vCPUs (AMD EPYC).", "rev-vdW-DF2 relaxation of a slab in our DFT code (84 atoms): 71 s on 16 vCPUs (Intel Xeon).", "rev-vdW-DF2 single point on a slab in our DFT code, with a search for lower electronic states, 3 runs (84 to 97 atoms): 73 to 595 s each on 16 vCPUs (AMD EPYC, Intel Xeon).", "r²SCAN+rVV10 single point on a slab in our DFT code, with a search for lower electronic states, 2 runs (84 to 97 atoms): 220 to 369 s each on 16 vCPUs (AMD EPYC).", "optB88-vdW single point on a slab in our DFT code, with a search for lower electronic states, 2 runs (84 to 97 atoms): 70 to 90 s each on 16 vCPUs (AMD EPYC).", "RPBE single point on a slab in our DFT code, with a search for lower electronic states, 2 runs (84 to 97 atoms): 77 to 80 s each on 16 vCPUs (AMD EPYC).", "searches for saddles and their ends with a learned potential, and not DFT (97 atoms): 19 s on one shared H100.", "rev-vdW-DF2 force constants of an adsorbate by finite differences in our DFT code, 3 runs (97 atoms): 1,112 to 1,797 s each on 16 vCPUs (Intel Xeon)."]}